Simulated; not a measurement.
{"formula": "Ti3Al", "space_group": "I4/mmm", "property": "relaxed structure and formation energy", "method": {"name": "r²SCAN", "program": "dft", "known_error": "On alloys and other crystals with few anions or none in our tests, it missed measured formation enthalpies by 0.05 eV per atom and volumes by 1.5% on average. Its competing phases and elements may have used one too. Put on one zero, their energies agreed within 0.13 meV per atom in nine of ten, but about one magnetic run in fifty ended in another state."}, "notes": ["A learned potential took the relaxation's first steps, and DFT finished it. No distortion of lower symmetry was looked for, except any that an order of spins or orbitals brings, so the crystal may be unstable against one.", "The hull is built from a list of measured and predicted phases of these elements, in the same method. Most of those were relaxed by a learned potential and then loosely by DFT, which in a few left the potential's cell as it was.", "In our tests the cohesive energies of 22 transition metals missed by 0.4 eV per atom on average, and a compound carries its elements' errors in proportion.", "The states at the Fermi level are averaged over about 0.1 eV.", "A label such as Ti1 counts that element's sites, in the structure's order.", "The formation energy is relative to ω-Ti (lower in r²SCAN than its usual form) and fcc Al."], "caution": "Some of these results are doubtful; see the notes after them.", "values": {"formation_energy_eV_per_atom": -0.27, "energy_above_hull_meV_per_atom": 26, "cohesive_energy_eV_per_atom": 4.68, "band_gap_eV": 0.0, "states_at_fermi_level_per_eV_per_atom": 0.73, "unenhanced_sommerfeld_coefficient_mJ_per_K2_per_mol_of_atoms": 1.71, "density_g_per_cm3": 4.22, "volume_Å3_per_atom": 16.8, "magnetic_order": "antiferromagnetic", "kind_of_order_is_decided_in_this_method": true, "net_moment_μB_per_formula_unit": 0.0, "dimensions_of_bonding": 3, "is_polar": false, "nearest_neighbours_Å": {"Ti–Al": 2.8, "Ti–Ti": 2.8}, "neighbours": {"Ti1": "4 Al at 2.80 Å and 8 Ti at 2.91 Å [cuboctahedron]", "Ti2": "8 Ti (4 at 2.80 and 4 at 2.91 Å) and 4 Al at 2.91 Å [cuboctahedron]", "Al": "12 Ti (4 at 2.80 and 8 at 2.91 Å) [cuboctahedron]"}, "shortest_distances_of_other_pairs_Å": {"Al–Al": 3.97}, "lowest_mixture_of_other_formulas": [{"formula": "Ti2Al", "space_group": "P6_3/mmc", "share_of_atoms": 0.75, "formation_energy_eV_per_atom": -0.34, "structure_is_by_analogy": true}, {"formula": "Ti", "share_of_atoms": 0.25}], "energy_above_that_mixture_meV_per_atom": -15}, "measured": ["Measured on Ti3Al (P63/mmc): band gap 0 eV (metallic, no gap).", "Measured on Ti3Al (P63/mmc): density 4.2 g/cm³.", "Measured on Ti3Al (α2 (DO19), P63/mmc): density 4.15 g/cm³.", "Measured on Ti3Al (P63/mmc): formation enthalpy -23.5 kcal/mol (298 K).", "Measured on Ti3Al (P63/mmc): formation enthalpy -0.2602 eV/atom (300 K).", "Measured on Ti3Al (P63/mmc): formation enthalpy -96 kJ/mol.", "Measured on Ti3Al (P63/mmc): volume 16.72 Å³/atom (300 K, diffraction)."], "structure": {"cell": {"a": 3.966, "c": 8.544}, "sites": [["Ti", "2a", 0, 0, 0], ["Ti", "4d", 0, 0.5, 0.25], ["Al", "2b", 0, 0, 0.5]], "relaxed_in": "r²SCAN", "before_relaxation": {"source": "a calculated one from the Open Quantum Materials Database", "space_group": "I4/mmm", "cell": {"a": 3.957, "c": 8.455}, "sites": [["Ti", "2a", 0, 0, 0], ["Ti", "4d", 0, 0.5, 0.25], ["Al", "2b", 0, 0, 0.5]]}}, "notes_on_the_results": {"notes": ["The crystal lies 26 meV per atom above another structure of this formula, one from the Materials Project in space group P6_3/mmc. That structure has a formation energy of −0.296 eV per atom and 16.6 Å³ per atom, and is listed with 8 atoms in its primitive cell. On its own mesh of k-points, that structure's gap is zero in r²SCAN. The Materials Project or the COD lists a sample in that space group.", "The relaxed crystal is itself among the listed phases, one built by analogy with a form of Ti₃Ga.", "DFT often gives a metal weak moments that the real one lacks, so this one's may not be real.", "In its magnetic order, a distortion strains the crystal by up to 0.7% and shifts atoms by up to 0.01 Å, which is averaged out in the structure that is given."]}, "run_times": {"relaxation_and_ground_state": ["The learned potential PET-MAD, first guess at the structure, which DFT may not use (4 atoms): 12 s on 4 vCPUs (Intel Xeon).", "r²SCAN single point, 3 runs (spin-polarised): from 11 s (4 atoms, 128 k-points) to 1.8 min (8 atoms, 256 k-points, light settings) on 4 vCPUs, summing to 2.3 min.", "r²SCAN relaxation (4 atoms, 600 k-points, spin-polarised, 5 steps): 12 s on 4 vCPUs (AMD EPYC).", "r²SCAN relaxation, 2 runs (spin-polarised): 9 s (4 atoms, 3,200 k-points, 4 steps) and 12 s (8 atoms, 288 k-points, 5 steps) on 16 vCPUs (AMD EPYC).", "r²SCAN single point, 8 runs (light settings): from 5 s (4 atoms, 512 k-points) to 31 s (8 atoms, 256 k-points, spin-polarised) on 4 vCPUs, summing to 1.7 min.", "r²SCAN single point (8 atoms, 1,600 k-points, spin-polarised): 23 s on 16 vCPUs (AMD EPYC).", "r²SCAN single point with band energies (8 atoms, 1,600 k-points, bands at 429 k-points, spin-polarised): 33 s on 16 vCPUs (AMD EPYC).", "Together these used 38 vCPU-minutes."]}}